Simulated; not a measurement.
{"formula": "Mg2CdBr6·12H2O", "space_group": "R-3", "property": "spin–orbit splittings at the band edges", "method": {"name": "r²SCAN with spin–orbit coupling", "program": "dft", "known_error": "In our tests on 11 semiconductors with no atom heavier than tellurium, r²SCAN's split-off energies were typically 5% under the measured ones (in Carrier and Wei, arXiv:cond-mat/0403409), while its gaps are usually too narrow, and its spin splittings have had only one test against measurement (Sakano et al., arXiv:1205.3005)."}, "notes": ["The bands, and so the gap, were made self-consistent with spin–orbit coupling, with no atom moved.", "The crystal has an inversion, which with time reversal keeps every level twofold, so no band's spins are split.", "Coordinates of k are in the reciprocal axes of the conventional cell.", "The remaining notes are on the crystal's structure and ground state.", "In a crystal of molecules, the gap in r²SCAN+rVV10 was typically 35 to 45% narrower than by G₀W₀ in our tests."], "structure": {"cell": {"a": 10.227, "c": 17.784}, "sites": [["Mg", "6c", 0, 0, 0.323], ["Cd", "3a", 0, 0, 0], ["O", "18f", 0.0673, 0.1912, 0.3861], ["O", "18f", 0.07, 0.1874, 0.7437], ["H", "18f", -0.0022, 0.7799, 0.588], ["H", "18f", 0.0315, 0.1805, 0.7947], ["H", "18f", 0.0536, 0.5546, 0.4084], ["H", "18f", 0.0872, 0.8292, 0.4011], ["Br", "18f", 0.0757, 0.8273, 0.0926]], "relaxed_in": "r²SCAN+rVV10", "starting_structure": "a calculated one from the Materials Project"}, "values": {"r²SCAN_gap_without_the_coupling_eV": 4.24, "r²SCAN_gap_with_the_coupling_eV": 4.15, "valence_top_at": "zone-boundary point k = (0.5, 0, 0.5)", "conduction_bottom_at": "Γ", "valence_spin_splitting_meV": 0, "valence_spin_splitting_coefficient_α_eV_Å": 0, "conduction_spin_splitting_meV": 0, "conduction_spin_splitting_coefficient_α_eV_Å": 0}, "ground_state": {"method": "r²SCAN+rVV10", "program": "dft", "energy_above_hull_meV_per_atom": 0, "magnetic_order": "none"}, "notes_on_the_results": {"notes": ["Without the coupling, neither edge is a threefold level that lies clear of the other bands, so no split-off energy is given."]}, "run_times": {"this_property": ["r²SCAN single point (45 atoms, 3×3×3 k-mesh): 11 s on 4 vCPUs (AMD EPYC).", "r²SCAN single point (45 atoms, 80 k-points): 8 s on 16 vCPUs (AMD EPYC).", "r²SCAN single point with band energies, 2 runs (45 atoms, 3×3×3 k-mesh): 9 s (bands at 25 k-points) and 13 s (bands at 44 k-points) on 16 vCPUs (AMD EPYC).", "r²SCAN+SOC single point with band energies (45 atoms, 3×3×3 k-mesh, with a search for the band edges over many further k-points): 17 s on 16 vCPUs (AMD EPYC).", "Together these used 13 vCPU-minutes."]}}